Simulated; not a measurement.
{"formula": "Pd2ZnIn", "space_group": "P4/mmm", "property": "optical response and colour of a metal", "method": {"name": "r²SCAN", "program": "dft", "known_error": "In our tests on 21 metals, its reflectance near 633 nm missed the measured one by 4 percentage points in the median, but by 19 to 28 in copper, TiN and AuAl₂, and in an earlier test by 38 in VN."}, "notes": ["The spectrum is that of independent particles, without local fields or spin–orbit coupling. The free electrons' damping isn't calculated, but taken as 0.1 eV. The transitions between bands are smeared by 0.1 eV, and their lifetimes, which would smooth peaks and dips, are left out.", "A reflectance is a flat surface's at normal incidence, and the colour is that of its mirror reflection in daylight. They and ε are means over polarisations. The film is free-standing and has that mean ε, and the sunlight is AM1.5G. The sphere is far smaller than the wavelength, and a value for a range is a mean over photon energy. The dip is the lowest clear local minimum from 390 to 750 nm, and its place is only rough.", "The lowest plasmon is taken as the first energy at which ε₁ rises through zero with an ε₂ under 2, or under 5 if that zero is sharp. The strongest peak of energy loss can lie far higher. Over 8 eV ε₁ often grazes zero, so the plasmon can be many eV wide, and another zero could have counted. Its energy hasn't been tested against measurement."], "structure": {"cell": {"a": 3.065, "c": 6.676}, "sites": [["Pd", "2g", 0, 0, 0.2274], ["Zn", "1c", 0.5, 0.5, 0], ["In", "1d", 0.5, 0.5, 0.5]], "relaxed_in": "r²SCAN", "starting_structure": "a calculated one from the Alexandria database"}, "values": {"unscreened_plasma_energy_of_free_electrons_eV": 7.2, "least_unscreened_plasma_energy_over_polarisations_eV": 6.91, "polarisation_of_plasmon_and_onset": "along c", "lowest_plasmon_eV": 11.45, "interband_onset_eV": null, "reflectance_percent": {"450 nm": 40, "550 nm": 44, "633 nm": 59, "650 nm": 62}, "permittivity_at_633_nm": {"ε1": -4.9, "ε2": 6.1}, "dip_in_reflectance": {"wavelength_nm": 480, "reflectance_percent": 38}, "interband_ε2": {"0.5 eV": 60, "0.75 eV": 17, "1 eV": 7.4, "1.25 eV": 4.1, "1.5 eV": 3.2, "2 eV": 5.8, "3 eV": 9.1, "5 eV": 7.1}, "plasmonic_quality_−ε1/ε2_at_633_nm": 0.81, "colour_CIELAB": {"L*": 74, "a*": 10, "b*": 8, "C*": 13}, "sunlight_absorbed_by_an_opaque_piece_percent": 29, "daylight_through_a_10_nm_film_percent": 50, "width_of_hyperbolic_range_eV": 0.0, "absorption_of_a_small_sphere_in_water_um2_per_um3": {"400 to 700 nm": 30, "700 to 1350 nm": 3.1}, "mean_interband_ε2_from_800_to_2500_nm": 14}, "ground_state": {"method": "r²SCAN", "program": "dft", "energy_above_hull_meV_per_atom": 30, "magnetic_order": "none"}, "notes_on_the_results": {"notes": ["The free electrons' plasma energy is 7.20 eV (6.9 across c and 7.7 along c). The plasmon is given for light polarised along c, where the crystal conducts best. That polarisation's ε₁ first rises through zero at 4.15 eV, but with an ε₂ of 6.0 that is too damped to count as a plasmon. The lowest zero that is sharp, or has little loss, is the plasmon at 11.45 eV.", "Up to 8 eV, the mean ε₂ of the transitions between bands has local peaks of 9.5 at 2.9 eV and 9.1 at 4.7 eV. For light polarised along c, the ε₂ of the transitions between bands is already over 1 at 0.3 eV, the lowest energy that is looked at, so no onset is given. A clear window, in which it stays under 1 just above the plasmon, is looked for only where the plasmon lies under 5 eV.", "At 633 nm, by axis, ε is −5.8 + 5.0i across c and −3.0 + 8.3i along c. Depending on the polarisation, it reflects 64% across c and 48% along c, a contrast of 15 points by the unrounded values.", "Between 0.5 and 5 eV, a small sphere of it in water absorbs with its most prominent peak at 3.96 eV, where its cross-section for each volume is 50 μm² per μm³ and ε is −1.6 + 6.5i for the polarisation that absorbs most. By 5 eV that cross-section has risen further, to 67. The sphere's plasmon needs ε₁ near −3.5 and a small ε₂.", "From 3.49 eV to 4.14 eV, ε₁ is negative for one polarisation and positive for another, and that is the widest of several such stretches. But to count as hyperbolic it has to be larger in size than ε₂ in both, and no such range is 0.05 eV wide. Within that stretch it comes nearest at 3.98 eV, where ε is 1.3 + 5.5i across c and −1.5 + 6.4i along c."]}, "run_times": {"this_property": ["r²SCAN single point with independent-particle optics (4 atoms, 968 k-points, 484-point k-mesh for the optics, 62 bands, k·p interpolation between the k-points): 38 s on 4 vCPUs (AMD EPYC)."]}}